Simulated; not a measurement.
{"formula": "C8H10Cl6Mo2O5S", "space_group": "P-1", "property": "relaxed structure and formation energy", "method": {"name": "r²SCAN+rVV10", "program": "dft", "known_error": "On molecular and organic crystals with hydrogen in our tests, none with a Hubbard U, it put 14 formation energies 0.1 eV per atom below their measured enthalpies, and made volumes 5% too small, on average. Its competing phases and elements may have used any of our builds. Put on one zero, their energies agreed within 0.13 meV per atom in nine of ten, but about one magnetic run in fifty ended in another state."}, "notes": ["The hull is built from a list of measured and predicted phases of these elements, in the same method. Most of those were relaxed by a learned potential and then loosely by DFT, which in a few left the potential's cell as it was.", "In our tests the cohesive energies of 22 transition metals missed by 0.4 eV per atom on average, and a compound carries its elements' errors in proportion.", "The formation energy leaves out zero-point energy, which matters with so much hydrogen.", "The cohesive energy is relative to free atoms, and not to free molecules.", "An organic compound can lie far above the hull and still keep, since its bonds change only over high barriers.", "The groups are judged by their atoms' distances, and leave out bonds to metals.", "A label such as Mo1 counts that element's sites, in the structure's order.", "Our list of phases has no other structure of this formula, so none was compared."], "caution": "Some of these results are doubtful; see the notes after them.", "structure": {"cell": {"a": 8.688, "b": 8.715, "c": 12.265, "alpha": 79.44, "beta": 71.89, "gamma": 86.42}, "sites": [["Mo", "2i", 0.1053, 0.3365, 0.2445], ["Mo", "2i", 0.2972, 0.6324, 0.1676], ["H", "2i", 0.0647, 0.123, 0.6334], ["H", "2i", 0.1367, 0.0532, 0.9414], ["H", "2i", 0.2479, 0.056, 0.4489], ["H", "2i", 0.309, 0.12, 0.9699], ["H", "2i", 0.3294, 0.0766, 0.8291], ["H", "2i", 0.3204, 0.8675, 0.6617], ["H", "2i", 0.3767, 0.6664, 0.5283], ["H", "2i", 0.4421, 0.4036, 0.6553], ["H", "2i", 0.4872, 0.944, 0.69], ["H", "2i", 0.564, 0.2548, 0.2632], ["C", "2i", 0.1862, 0.1699, 0.597], ["C", "2i", 0.2432, 0.2683, 0.6531], ["C", "2i", 0.2485, 0.1192, 0.9048], ["C", "2i", 0.2898, 0.1331, 0.4936], ["C", "2i", 0.4002, 0.3285, 0.6092], ["C", "2i", 0.4468, 0.1926, 0.4463], ["C", "2i", 0.4431, 0.8443, 0.6663], ["C", "2i", 0.5005, 0.2896, 0.5062], ["O", "2i", 0.0357, 0.7503, 0.1815], ["O", "2i", 0.1127, 0.4969, 0.7626], ["O", "2i", 0.211, 0.2844, 0.8708], ["O", "2i", 0.2727, 0.2346, 0.241], ["O", "2i", 0.4635, 0.5332, 0.1738], ["S", "2i", 0.1202, 0.3273, 0.779], ["Cl", "2i", 0.0199, 0.8129, 0.8432], ["Cl", "2i", 0.0692, 0.787, 0.5787], ["Cl", "2i", 0.1447, 0.5147, 0.3648], ["Cl", "2i", 0.213, 0.4841, 0.0495], ["Cl", "2i", 0.3155, 0.8469, 0.2528], ["Cl", "2i", 0.3998, 0.798, 0.9894]], "relaxed_in": "r²SCAN+rVV10", "before_relaxation": {"source": "a measured one from the Crystallography Open Database", "space_group": "P-1", "cell": {"a": 8.776, "b": 8.827, "c": 12.345, "alpha": 80.26, "beta": 71.82, "gamma": 86.01}, "sites": [["Mo", "2i", 0.0961, 0.3354, 0.2411], ["Mo", "2i", 0.2928, 0.6373, 0.1681], ["H", "2i", 0.0788, 0.1319, 0.6259], ["H", "2i", 0.1456, 0.0792, 0.9305], ["H", "2i", 0.2491, 0.0656, 0.4517], ["H", "2i", 0.3043, 0.1257, 0.9538], ["H", "2i", 0.3122, 0.0928, 0.8285], ["H", "2i", 0.348, 0.8003, 0.6891], ["H", "2i", 0.3994, 0.6777, 0.529], ["H", "2i", 0.434, 0.3924, 0.643], ["H", "2i", 0.4339, 0.9624, 0.6625], ["H", "2i", 0.4991, 0.1841, 0.2694], ["C", "2i", 0.1844, 0.1708, 0.5941], ["C", "2i", 0.2417, 0.2673, 0.6491], ["C", "2i", 0.2461, 0.1355, 0.8968], ["C", "2i", 0.286, 0.1324, 0.4906], ["C", "2i", 0.3969, 0.3259, 0.604], ["C", "2i", 0.4402, 0.1896, 0.443], ["C", "2i", 0.4512, 0.8508, 0.6696], ["C", "2i", 0.4943, 0.2849, 0.5019], ["O", "2i", 0.0314, 0.7478, 0.1862], ["O", "2i", 0.115, 0.4923, 0.7624], ["O", "2i", 0.2137, 0.2836, 0.8663], ["O", "2i", 0.2618, 0.2337, 0.2344], ["O", "2i", 0.4584, 0.5369, 0.1707], ["S", "2i", 0.1216, 0.326, 0.7761], ["Cl", "2i", 0.029, 0.8042, 0.8494], ["Cl", "2i", 0.0737, 0.7837, 0.5842], ["Cl", "2i", 0.1428, 0.5108, 0.3599], ["Cl", "2i", 0.207, 0.488, 0.0516], ["Cl", "2i", 0.3103, 0.8408, 0.2613], ["Cl", "2i", 0.3887, 0.8024, 0.9955]]}}, "values": {"formation_energy_eV_per_atom": -0.654, "energy_above_hull_meV_per_atom": 192, "cohesive_energy_eV_per_atom": 4.47, "band_gap_eV": 1.67, "gap_is_direct": false, "least_direct_gap_eV": 1.68, "density_g_per_cm3": 2.38, "volume_Å3_per_atom": 13.56, "magnetic_order": "none", "covalent_groups_of_non_metals_per_formula_unit": {"C8H10O3S": 1}, "dimensions_of_bonding": 0, "is_polar": false, "nearest_neighbours_Å": {"H–C": 1.08, "C–C": 1.38, "O–S": 1.45, "C–O": 1.47, "Mo–O": 1.65, "Mo–Cl": 2.33}, "neighbours": {"Mo1 and Mo2": "2 O (1 at 1.65 and 1 at 2.33 to 2.40 Å), 4 Cl at 2.33 to 2.43 Å and 1 Mo at 3.00 Å [MoO₂Cl₄ octahedron, uneven bonds, angles 79 to 103°]", "H1, H2, H3, H4, H5, H6, H7, H8, H9 and H10": "1 C at 1.08 to 1.09 Å", "C1, C4, C5 and C8": "1 H at 1.08 Å and 2 C at 1.38 to 1.40 Å (C–C–C 118 to 121°)", "C2": "2 C at 1.39 and 1.40 Å (122° apart) and 1 S at 1.73 Å", "C3": "3 H (1 at 1.08 and 2 at 1.09 Å) and 1 O at 1.47 Å", "C6": "3 C (2 at 1.40 and 1 at 1.49 Å)", "C7": "3 H at 1.09 Å and 1 C at 1.49 Å", "O1 and O2": "1 S at 1.45 to 1.46 Å and 1 Mo at 2.33 to 2.40 Å (S–O–Mo 128 to 129°)", "O3": "1 C at 1.47 Å and 1 S at 1.55 Å (C–O–S 118°)", "O4 and O5": "1 Mo at 1.65 Å", "S": "3 O (1 at 1.45, 1 at 1.46 and 1 at 1.55 Å) and 1 C at 1.73 Å", "Cl1, Cl2, Cl5 and Cl6": "1 Mo at 2.33 to 2.34 Å", "Cl3 and Cl4": "2 Mo at 2.40 to 2.43 Å (76 to 77° apart)"}, "lowest_mixture_of_other_formulas": [{"formula": "(H3O)Cl", "space_group": "R3m", "share_of_atoms": 0.521, "formation_energy_eV_per_atom": -0.969, "structure_is_from": "the Materials Project"}, {"formula": "C", "share_of_atoms": 0.25}, {"formula": "MoOCl2", "space_group": "C2/m", "share_of_atoms": 0.167, "formation_energy_eV_per_atom": -1.57, "structure_is_from": "OQMD"}, {"formula": "MoS2", "space_group": "P6_3/mmc", "share_of_atoms": 0.047, "formation_energy_eV_per_atom": -0.991, "structure_is_from": "the Materials Project"}, {"formula": "MoO2", "space_group": "P2_1/c", "share_of_atoms": 0.016, "formation_energy_eV_per_atom": -2.156, "structure_is_from": "the Materials Project"}], "energy_above_that_mixture_meV_per_atom": 192}, "measured": ["Measured at 100 K: a = 8.776 Å, b = 8.827 Å, c = 12.345 Å, α = 80.26°, β = 71.82° and γ = 86.01° (Bortoluzzi et al., Dalton transactions, 2014; COD 7031107). The relaxed volume is 3.1% smaller. In the measured cell, the relaxed fractional coordinates put every atom but H within 0.17 Å of its measured place, and every H within 0.86 Å. A measured place of H is often rough, above all where it was found with X-rays, which hardly see H and put it too near the atom that it is bonded to."], "notes_on_the_results": {"notes": ["DFT reaches this structure both by itself and after a learned potential has taken the relaxation's first steps. No distortion of lower symmetry was looked for, except any that an order of spins or orbitals brings, so the crystal may be unstable against one.", "Through its 2 O and 4 Cl, each Mo shares an edge with 1 Mo, and a corner with 1 S. Through its 3 O, S shares corners with 2 Mo. That count leaves out C.", "The strongest bonds, judged by their lengths, form separate Mo₂H₁₀C₈O₅SCl₆ groups, and the shortest contact between those is H–H at 2.28 Å. Between atoms other than H it is C–O at 3.02 Å.", "The formation energy is relative to bcc Mo, H₂ molecules, graphite, O₂ molecules, orthorhombic S₈ and Cl₂ molecules.", "No moments survive from a start with parallel spins.", "The band gap is indirect, from the zone-boundary point k = (0.5, 0.5, 0) to the zone-boundary point k = (0, 0.5, 0). The least direct gap lies at the zone-boundary point k = (0.5, 0.5, 0). Here k is in the reciprocal axes of the conventional cell.", "In our tests on crystals of molecules, so narrow a gap in r²SCAN+rVV10 was typically 25 to 40% narrower than HSE06's."]}, "run_times": {"relaxation_and_ground_state": ["The learned potential PET-MAD, first guess at the structure, which DFT may not use (64 atoms): 60 s on 4 vCPUs (AMD EPYC).", "r²SCAN+rVV10 single point, 2 runs (64 atoms, spin-polarised): 25 s (12 k-points) and 39 s (18 k-points) on 16 vCPUs (Intel Xeon).", "r²SCAN+rVV10 relaxation, 5 runs (64 atoms): from 31 s (18 k-points, 2 steps) to 3.6 min (12 k-points, spin-polarised, 18 steps) on 16 vCPUs (Intel Xeon), summing to 10 min.", "r²SCAN+rVV10 single point with band energies, 2 runs (64 atoms, 18 k-points): 84 s (bands at 61 k-points) and 87 s (bands at 83 k-points) on 16 vCPUs (Intel Xeon).", "Together these used 3.8 vCPU-hours."]}}